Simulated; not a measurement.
{"formula": "Ru2TiGe", "space_group": "Fm-3m", "property": "Seebeck coefficient against doping and temperature", "of": {"carriers": "electrons"}, "method": {"name": "Boltzmann equation at a constant relaxation time, on HSE06's bands with spin–orbit coupling", "program": "The DFT code and BoltzTraP2 26.3.1", "known_error": "In our tests on five undoped semimetals at 300 K, it had the wrong sign in two, and missed the measured coefficients by 8 to 79 μV/K, while it gave another, Fe₂VAl, a false gap of about 1 eV. In later tests with the DFT code on ScAs and WSi₂, whose bands overlap by over 1 eV, it had the right signs, and missed their small coefficients by up to 7 μV/K. In our tests on 16 doped crystals with gaps under 1 eV in r²SCAN, it missed 66 measured coefficients by 20 μV/K in the median, and nine in ten by under 70. Our tests had bands that were fitted to HSE06's levels at fewer k-points."}, "notes": ["In an intermetallic compound of a transition metal, HSE06 can make the gap far too wide.", "Each mass is that of one parabolic band with as many electrons and the same conductivity or Seebeck coefficient. Those are of the electrons alone, and count the undoped crystal's own among them.", "While one sign of carrier conducts, the coefficient depends on how the relaxation time changes with energy, and not on its length. The second set of values has scattering in proportion to the density of states, which in doped crystals missed measurements by more, nearly always falling short, and sometimes had the wrong sign.", "Doping only moves the Fermi level in the static crystal's bands, which is crude at 10²¹ per cm³. Phonon drag and polarons are left out, and whether the crystal can be so doped or so heated isn't calculated.", "The remaining notes are on the crystal's structure and ground state.", "In an intermetallic compound, boride, carbide or silicide of a transition metal, the gap in r²SCAN can be too wide as well as too narrow."], "caution": "Some of these results are doubtful; see the notes after them.", "values": {"net_doping_per_cm3": [1e+18, 1e+19, 1e+20, 1e+21], "seebeck_coefficient_microvolt_per_K": {"300 K": [-506, -311, -149, -118], "600 K": [-670, -503, -320, -190], "900 K": [179, -457, -415, -241]}, "seebeck_coefficient_with_scattering_by_density_of_states_microvolt_per_K": {"300 K": [-442, -248, -74, 44], "600 K": [-433, -361, -172, -21], "900 K": [414, 102, -243, -83]}, "conductivity_over_relaxation_time_1e18_per_ohm_m_s": {"300 K": [0.052, 0.51, 4.6, 27], "600 K": [0.033, 0.32, 3.0, 24], "900 K": [0.19, 0.26, 2.2, 20]}, "undoped_seebeck_coefficient_microvolt_per_K": {"600 K": 346, "900 K": 276}, "undoped_seebeck_coefficient_with_scattering_by_density_of_states_microvolt_per_K": {"600 K": 578, "900 K": 409}, "undoped_conductivity_over_relaxation_time_1e18_per_ohm_m_s": {"600 K": 0.011, "900 K": 0.23}, "undoped_carriers_of_each_sign_per_cm3": {"600 K": 7.3e+16, "900 K": 1.8e+18}, "fermi_level_above_the_conduction_band_bottom_eV": {"300 K": [-0.09, -0.02, 0.06, 0.17], "600 K": [-0.26, -0.14, -0.02, 0.13], "900 K": [-0.42, -0.31, -0.13, 0.06]}, "conductivity_mass_in_electron_masses": {"300 K": [0.54, 0.55, 0.62, 1.1], "600 K": [0.87, 0.88, 0.93, 1.2], "900 K": [1.3, 1.3, 1.3, 1.4]}, "seebeck_mass_in_electron_masses": {"300 K": [1.1, 1.1, 1.3, 4.4], "600 K": [2.5, 2.5, 2.8, 4.4], "900 K": [3.8, 3.9, 4.0, 4.5]}, "highest_power_factor_over_relaxation_time_1e10_W_per_m_K2_s": {"300 K": 37, "600 K": 85, "900 K": 110}, "doping_at_that_power_factor_per_cm3": {"300 K": 1e+21, "600 K": 1e+21, "900 K": 1e+21}, "seebeck_coefficient_at_that_power_factor_microvolt_per_K": {"300 K": -118, "600 K": -190, "900 K": -241}, "gap_of_these_bands_eV": 0.69}, "structure": {"cell": {"a": 6.039}, "sites": [["Ru", "8c", 0.25, 0.25, 0.25], ["Ti", "4a", 0, 0, 0], ["Ge", "4b", 0.5, 0.5, 0.5]], "relaxed_in": "r²SCAN", "starting_structure": "a calculated one from the Materials Cloud three-dimensional crystals database, as copied in the data set Massive Atomic Diversity"}, "ground_state": {"method": "r²SCAN", "program": "dft", "energy_above_hull_meV_per_atom": 0, "magnetic_order": "none"}, "notes_on_the_results": {"notes": ["HSE06's levels were calculated at every k-point. A rough fit to them, from r²SCAN's bands, served only to choose the first of those k-points.", "The bands have a gap of 0.69 eV, against a gap of 0.06 eV in r²SCAN with spin–orbit coupling.", "Within 0.3 eV of their bottom, the conduction bands have minima at X (3 valleys), at X (3 valleys, 0.15 eV higher) and at Γ (one valley, 0.22 eV higher). Valleys with a barrier of under 15 meV between them count as one. Where two bands cross, the interpolation can make the crossing look like a valley.", "The sums count the calculated bands' states within 1.2 eV of the band edges, with BoltzTraP2's limit on the Fermi function's argument (fd._FD_XMAX) set to 60. For the second set, our script finds the mean squared velocity at each energy in bins of 0.005 meV, on up to eight randomly shifted k-meshes.", "BoltzTraP2 interpolated the bands from 124 k-points that symmetry leaves distinct, and misses further points near the edges by about 1 meV. As a check, the sums were repeated with those further points in the interpolation, with other random shifts. That changes the given tables of Seebeck coefficients and conductivities by 1% or less, with a coefficient's size taken as at least 86 μV/K and at most 500.", "The undoped crystal's own electrons and holes change the coefficient by 10 μV/K or more up to 10¹⁸ per cm³ at 600 K and up to 10¹⁹ at 900 K, and the second set's often at heavier doping and lower temperature too. Those values, of which some even have their sign reversed, hang on the gap, and on giving electrons and holes the same relaxation time.", "The undoped values hang on the gap, and the coefficient above all on the assumption that electrons and holes have the same relaxation time. At 600 K they hold only for a perfect crystal, since a real one's defects can outnumber so few carriers. At 300 K so few carriers cross the gap that they aren't given.", "The highest power factor is sought among the dopings of 10¹⁷ to 10²¹ per cm³ that give the coefficient the carriers' own sign, and leave the Fermi level within 0.5 eV of the gap. At 300, 600 and 900 K it is still rising at one of those limits."]}, "run_times": {"this_property": ["r²SCAN+SOC single point with band energies, 7 runs (4 atoms, 1,024 k-points): from 8 s (bands at 14 k-points) to 14 s (bands at 35 k-points) on 4 vCPUs (AMD EPYC), summing to 79 s.", "Gaussian-process model of a hybrid's correction to the bands, 4 runs: 1 to 2 s each on 4 vCPUs (AMD EPYC), summing to 6 s.", "HSE06+SOC single point with band energies, 6 runs (4 atoms, 5×5×5 k-mesh, light settings): from 29 s (bands at 20 k-points) to 3.5 min (bands at 143 k-points) on 16 vCPUs, summing to 8.2 min.", "BoltzTraP2, band interpolation and Boltzmann transport, 2 runs (4 atoms, 7 bands): 57 s (124 irreducible k-points) and 58 s (160 irreducible k-points) on 4 vCPUs (AMD EPYC).", "BoltzTraP2, band interpolation and search for valleys (4 atoms, 7 bands, 124 irreducible k-points): 42 s on 4 vCPUs (AMD EPYC).", "Together these used 2.4 vCPU-hours."]}}